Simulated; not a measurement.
{"formula": "Ni6Cu5Ge", "space_group": "Immm", "property": "electric field gradients and quadrupole couplings", "method": {"name": "r²SCAN", "program": "dft", "known_error": "In our tests on 74 crystals, 83 quadrupole couplings of various elements lay typically 10% from the measured ones, and within 25% four times in five, though small ones can be far off."}, "caution": "Some of these results are doubtful; see the notes after them.", "values": {"sites": null}, "structure": {"cell": {"a": 3.674, "b": 6.599, "c": 10.924}, "sites": [["Ni", "4g", 0, 0.2623, 0], ["Ni", "8l", 0, 0.2438, 0.3348], ["Cu", "2b", 0, 0.5, 0.5], ["Cu", "4i", 0, 0, 0.1618], ["Cu", "4j", 0.5, 0, 0.3228], ["Ge", "2c", 0.5, 0.5, 0]], "relaxed_in": "r²SCAN", "starting_structure": "a calculated one from the Alexandria database"}, "ground_state": {"method": "r²SCAN", "program": "dft", "energy_above_hull_meV_per_atom": 55, "magnetic_order": "none"}, "notes_on_the_results": {"notes": ["The gradients are for atoms at rest. Vzz is the tensor's principal value of largest size, in 10²¹ V/m², and η its asymmetry. C_Q is the size of eQVzz/h, for ⁶³Cu, which has spin 3/2 and Q = −220 mb (Stone, IAEA, INDC(NDS)-0833, 2021). A site's number counts its element's sites in the structure's order. None is given as a value, since a gradient at Cu didn't settle.", "At Cu1, Vzz = ±0.60 and η = 0.98, so ⁶³Cu has C_Q = 3.21 MHz and its NQR line at 1.84 MHz.", "The gradient at Cu2 didn't settle, since its Vzz of about +0.18 changes by 0.05 on a coarser mesh of k-points.", "At Cu3, Vzz = −1.35 along b and η = 0.68, so ⁶³Cu has C_Q = 7.18 MHz and its NQR line at 3.86 MHz.", "By Löwdin's projections, Cu1's d orbitals hold 9.75 electrons, and dxy + dx²−y² − (dxz + dyz)/2 − dz² is −0.01, with z along the axis of Vzz; Cu3's d orbitals hold 9.74 electrons, and dxy + dx²−y² − (dxz + dyz)/2 − dz² is 0.00, with z along the axis of Vzz. These counts move charge from anions to cations, so they compare only between sites with like neighbours, and to about 0.03 electron. A positive imbalance makes Vzz more positive, but uneven p orbitals, which aren't counted, often outweigh it.", "Vzz at other sites: Ni1 −3.16, Ni2 +1.88, Ge −3.68.", "At another element's site that isn't called unsure, a coarser mesh of k-points may change the gradient by up to a quarter, or by 0.04 × 10²¹ V/m² where it is small."]}, "run_times": {"this_property": ["r²SCAN single point with electric field gradients, 2 runs (12 atoms): 21 s (800 k-points) and 33 s (1,536 k-points) on 16 vCPUs (AMD EPYC).", "r²SCAN single point (12 atoms, 675 k-points): 2.2 min on 16 vCPUs (AMD EPYC).", "Together these used 50 vCPU-minutes."]}}